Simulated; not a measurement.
{"formula": "ScAuGa2", "space_group": "Cmcm", "property": "orbital make-up of the electronic states", "method": {"name": "r²SCAN, with Löwdin's projections of the states", "program": "our DFT code", "known_error": "In our tests on 61 crystals, our DFT code and VASP agreed within 0.05 eV on a centre and 1 point on a share nine times in ten, but another choice of orbitals often changes a share by 10 to 60% of itself, and typically moves a centre by 0.1 eV, or by 0.3 for an early metal's d and 0.7 for a metal's p."}, "notes": ["Our DFT code projects the states on free atoms' orbitals, made orthogonal by Löwdin's method, and our own script averages over energy, so counts and shares are approximate.", "A shell's centre is the mean energy of the middle 80% of its filled states, over all its element's atoms, and its marks are the means around their 10% and 90% points. Its count includes its share of the bonds, so a formally empty shell has one too.", "Energies are from the Fermi level, and states are counted down to −12 eV, or −17 for Sc 3d, Ga 4s and Ga 4p. A shell may have gaps between its marks, so its centre is a mean and needn't be a level. Weight in a distant band can pull a mark far out, and the centre too.", "Densities of states are of both spins, and are converged to about 5%, except beside narrow peaks and in dips. Those at the Fermi level are averaged over about 0.1 eV, so beside a steep edge they take in its tail.", "The rest of the states lies in shells that aren't named, such as most elements' outer s, or in no orbital, as between the atoms. Most metals' empty p shells aren't projected on, so their neighbours' counts and shares take in part of that weight.", "The d shell of Sc is wide enough to take in part of the neighbours' states, so its weight in the filled states and at the Fermi level can be too high.", "These states are calculated without spin–orbit coupling, which would split Au 5d."], "structure": {"cell": {"a": 4.292, "b": 10.034, "c": 6.529}, "sites": [["Sc", "4c", 0, 0.0833, 0.25], ["Au", "4c", 0, 0.7943, 0.25], ["Ga", "8f", 0, 0.3798, 0.0483]], "relaxed_in": "r²SCAN", "starting_structure": "a calculated one from the Alexandria database"}, "values": {"filled_shells": {"Sc 3d": {"electrons_per_atom": 1.9, "centre_eV": -2.26, "lower_mark_eV": -6.8, "upper_mark_eV": -0.3}, "Au 5d": {"electrons_per_atom": 9.5, "centre_eV": -5.92, "lower_mark_eV": -7.0, "upper_mark_eV": -4.4}, "Ga 4s": {"electrons_per_atom": 1.1, "centre_eV": -7.39, "lower_mark_eV": -10.3, "upper_mark_eV": -2.6}, "Ga 4p": {"electrons_per_atom": 2.5, "centre_eV": -3.88, "lower_mark_eV": -8.3, "upper_mark_eV": -1.1}}, "states_at_the_fermi_level_per_eV_per_atom": 0.4, "mean_states_per_eV_per_atom_in_ranges_from_the_fermi_level": {"−1.5 to 0 eV": 0.34, "−0.3 to 0 eV": 0.31, "0 to 0.3 eV": 0.41, "0 to 1.5 eV": 0.56}, "shares_at_the_fermi_level_percent": {"Sc 3d": 50, "Ga 4p": 27, "Ga 4s": 9, "Au 5d": 8, "the rest": 6}, "states_at_the_fermi_level_per_eV_per_atom_of_its_element": {"Sc 3d": 0.79, "Au 5d": 0.13, "Ga 4s": 0.07, "Ga 4p": 0.22}}, "ground_state": {"method": "r²SCAN", "program": "our DFT code", "energy_above_hull_meV_per_atom": 4, "magnetic_order": "none"}, "notes_on_the_results": {"notes": ["Within 1.5 eV of the Fermi level the density of states, per eV and atom and averaged over about 0.1 eV, is highest (0.81) at the upper end of that range. Within 1.5 eV of the Fermi level it is lowest (0.21) at −0.30 eV."]}, "run_times": {"this_property": ["Our DFT code, r²SCAN single point with density of states (8 atoms, 486 k-points, 2,890-point k-mesh for the density of states): 40 s on 16 vCPUs (AMD EPYC)."]}}